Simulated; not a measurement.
{"formula": "CeP2O7", "space_group": "P2_12_12_1", "property": "electric field gradients and quadrupole couplings", "method": {"name": "r²SCAN", "program": "dft", "known_error": "In our tests on 74 crystals, 83 quadrupole couplings of various elements lay typically 10% from the measured ones, and within 25% four times in five, though small ones can be far off."}, "notes": ["The gradients are for atoms at rest. Vzz is the tensor's principal value of largest size. A coupling is the size of eQVzz/h, for the isotope's tabulated quadrupole moment Q (Stone, IAEA, INDC(NDS)-0833, 2021). A site's number counts its element's sites in the structure's order.", "Spin–orbit coupling is left out, which can move the gradients at and beside Ce. In our tests it moved some heavy elements' by next to nothing, and Bi's in Bi₂Se₃ by over half.", "The remaining notes are on the crystal's structure and ground state.", "The gap in r²SCAN is typically 20 to 30% too narrow, by our tests."], "structure": {"cell": {"a": 8.578, "b": 8.737, "c": 8.813}, "sites": [["Ce", "4a", 0.2398, 0.2444, 0.2273], ["P", "4a", 0.1494, 0.356, 0.8327], ["P", "4a", 0.1548, 0.8423, 0.1304], ["O", "4a", 0.0096, 0.7675, 0.1947], ["O", "4a", 0.027, 0.8478, 0.6626], ["O", "4a", 0.1567, 0.0133, 0.1594], ["O", "4a", 0.1807, 0.8045, 0.9642], ["O", "4a", 0.1961, 0.2228, 0.7175], ["O", "4a", 0.2089, 0.5067, 0.7699], ["O", "4a", 0.221, 0.3184, 0.9855]], "relaxed_in": "r²SCAN", "starting_structure": "a guess, made by putting other elements into another crystal's structure, and relaxing or resizing it with learned potentials"}, "values": {"sites": {"Ce": {"Vzz_1e21_V_per_m2": -5.72, "asymmetry": 0.46}, "P1": {"Vzz_1e21_V_per_m2": 5.0, "asymmetry": 0.03}, "P2": {"Vzz_1e21_V_per_m2": 4.96, "asymmetry": 0.03}, "O1": {"Vzz_1e21_V_per_m2": 8.67, "asymmetry": 0.06, "Vzz_axis": "towards a neighbouring P", "isotope": "17O", "quadrupole_coupling_size_MHz": 5.37, "highest_NQR_line_MHz": 1.61}, "O2": {"Vzz_1e21_V_per_m2": 8.79, "asymmetry": 0.1, "Vzz_axis": "towards a neighbouring P", "isotope": "17O", "quadrupole_coupling_size_MHz": 5.44, "highest_NQR_line_MHz": 1.63}, "O3": {"Vzz_1e21_V_per_m2": 8.83, "asymmetry": 0.11, "Vzz_axis": "towards a neighbouring P", "isotope": "17O", "quadrupole_coupling_size_MHz": 5.46, "highest_NQR_line_MHz": 1.64}, "O4": {"Vzz_1e21_V_per_m2": 8.9, "asymmetry": 0.04, "Vzz_axis": "towards a neighbouring P", "isotope": "17O", "quadrupole_coupling_size_MHz": 5.51, "highest_NQR_line_MHz": 1.65}, "O5": {"Vzz_1e21_V_per_m2": 14.0, "asymmetry": 0.32, "Vzz_axis": "at 20° to its shortest bond (to P)", "isotope": "17O", "quadrupole_coupling_size_MHz": 8.67, "highest_NQR_line_MHz": 2.55}, "O6": {"Vzz_1e21_V_per_m2": 8.8, "asymmetry": 0.09, "Vzz_axis": "towards a neighbouring P", "isotope": "17O", "quadrupole_coupling_size_MHz": 5.45, "highest_NQR_line_MHz": 1.63}, "O7": {"Vzz_1e21_V_per_m2": 8.72, "asymmetry": 0.09, "Vzz_axis": "towards a neighbouring P", "isotope": "17O", "quadrupole_coupling_size_MHz": 5.4, "highest_NQR_line_MHz": 1.62}}}, "ground_state": {"method": "r²SCAN", "program": "dft", "energy_above_hull_meV_per_atom": 0, "magnetic_order": "none"}, "notes_on_the_results": {"notes": ["By Löwdin's projections, O3's p orbital along the axis of Vzz holds 1.52 electrons, and the two across it 1.75 each on average; O4's p orbital along the axis of Vzz holds 1.52 electrons, and the two across it 1.75 each on average; O5's p orbital along the axis of Vzz holds 1.48 electrons, and the two across it 1.81 each on average. These counts move charge from anions to cations, so they compare only between sites with like neighbours, and to about 0.03 electron. In our tests such counts followed large changes of a gradient, but not always those of about 10%.", "The remaining notes are on the crystal's structure and ground state.", "The crystal's relaxation began in space group P1 with 40 atoms in the primitive cell, and ended within 0.03 Å of the higher symmetry of space group P2_12_12_1."]}, "run_times": {"this_property": ["r²SCAN single point with electric field gradients (40 atoms, 54 k-points): 92 s on 16 vCPUs (Intel Xeon).", "r²SCAN single point (40 atoms, 54 k-points): 79 s on 16 vCPUs (Intel Xeon).", "Together these used 46 vCPU-minutes."]}}